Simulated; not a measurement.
{"formula": "CrO2", "space_group": "P4_2/mnm", "property": "relaxed structure and ground state", "method": {"name": "AM05", "program": "VASP 6.6.1", "in_general": "The crystal is relaxed with density functional theory in VASP, a plane-wave PAW code, using AM05, a GGA functional, with spin. DFT starts from a learned potential's guess (PET-MAD or PET-OMat) where that lies near the starting structure, and from the starting structure too where the guess goes far. A few collinear magnetic orders are tried wherever a moment survives, and the relaxation keeps the starting symmetry unless such an order lowers it. All this is at 0 K, for perfectly ordered crystals, without zero-point energy, spin–orbit coupling, a Hubbard U or long-range dispersion forces. VASP gives the energies, forces and stresses, and our own optimiser moves the atoms and the cell, with the stress corrected for the finite cutoff.", "caveats": ["The ground state's runs didn't search the filling of the open d or f shell, so a state of lower energy, perhaps with a gap, may have been missed."]}, "values": {"volume_Å3_per_atom": 9.3, "density_g_per_cm3": 5.0, "band_gap_eV": 0.0, "magnetic_order": "ferromagnetic", "net_spin_moment_μB_per_formula_unit": 2.0, "largest_atomic_spin_moment_μB": 1.71}, "structure": {"cell": {"a": 4.399, "c": 2.882}, "sites": [["Cr", "2a", 0, 0, 0], ["O", "4f", 0.3035, 0.3035, 0]], "relaxed_in": "AM05", "starting_structure": "a measured one from the Crystallography Open Database", "before_relaxation": {"space_group": "P4_2/mnm", "cell": {"a": 4.421, "c": 2.917}, "sites": [["Cr", "2a", 0, 0, 0], ["O", "4f", 0.301, 0.301, 0]]}}, "measured": ["Measured at an unlisted temperature: a = 4.421 Å and c = 2.917 Å (Baur and Khan, Acta Crystallographica B, 1971; COD 9007540). The relaxed volume is 2.2% smaller. In the measured cell, the relaxed fractional coordinates put every atom within 0.02 Å of its measured place."], "notes_on_the_results": {"notes": ["Relaxed CrO₂: space group P4_2/mnm, 6 atoms in the primitive cell, 9.30 Å³ per atom, 5.00 g/cm³", "Neighbours: Cr has 6 O at 1.89 Å [CrO₆ octahedron, angles 81 to 99°]. O has 3 Cr at 1.89 Å. The shortest Cr–Cr distance is 2.88 Å.", "Elemental O couldn't be calculated in AM05, so there is no formation energy.", "Magnetism: ferromagnetic, with a net moment of 2.00 μB per formula unit (μ₀M = 0.836 T). The moments within atomic spheres, whose radii are about 0.4 of each atom's shortest bond and so grow with it, are Cr 1.71, O −0.06 μB.", "This is the lowest state found from 16 collinear starts. On the structure relaxed from parallel spins, rougher runs with fewer k-points give the states these energies in meV per Cr, by the share of Cr–Cr pairs that are opposed: parallel, 0; none at 2.88 Å, 1/4 at 3.43 Å and half at 4.40 Å, +25; none at 2.88 Å, half at 3.43 Å and half at 4.40 Å, +47; half at 2.88 Å, 1/4 at 3.43 Å and none at 4.40 Å, +58; all at 2.88 Å, half at 3.43 Å and half at 4.40 Å, +126. With each relaxed and with the full k-points, the best other state lies 23 meV per Cr higher. The best other state turns over less often than the simplest orders do, as with two layers up and two down, or unevenly, as with one spin in four. The lowest of those simplest orders lies at +89 meV per Cr with the full k-points. The list leaves out further states, from +103 up.", "Band gap (AM05): none, so it is a metal. Its electrons could fill whole bands, but these overlap the next by at least 1.24 eV. The density of states at the Fermi level, averaged over about 0.1 eV, is 0.27 per eV per atom. Its spin polarisation is 100%, in favour of the majority spin. It is a half-metal: the minority spin has a gap of 1.53 eV, with the Fermi level 1.06 eV above the gap's lower edge."]}, "run_times": {"this_calculation": ["VASP, AM05 single point, 22 runs: from 13 s (6 atoms, 72 k-points, spin-polarised, light settings) to 3.4 min (12 atoms, 420 k-points, spin-polarised) on 16 vCPUs, summing to 19 min.", "VASP, AM05 single point, 5 runs (24 atoms, spin-polarised): from 84 s (72 k-points, light settings) to 8.8 min (256 k-points) on 32 vCPUs, summing to 19 min.", "The learned potential PET-OMat, finite-difference Hessian to precondition DFT's relaxation, 6 runs: from 11 s (6 atoms) to 14 s (24 atoms) on 4 vCPUs (AMD EPYC), summing to 76 s.", "VASP, AM05 relaxation, 4 runs (spin-polarised): from 1.9 min (6 atoms, 320 k-points, 4 steps) to 13 min (12 atoms, 192 k-points, 7 steps) on 16 vCPUs, summing to 27 min.", "VASP, AM05 relaxation, 2 runs (24 atoms, spin-polarised): 13 min (100 k-points, 6 steps) and 15 min (96 k-points, 4 steps) on 32 vCPUs (AMD EPYC).", "VASP, AM05 single point with band energies (6 atoms, 1,024 k-points, bands at 234 k-points, spin-polarised): 74 s on 16 vCPUs (Intel Xeon).", "Together these used 38 vCPU-hours."]}}